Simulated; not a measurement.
{"material": "amorphous SiO₂/largely crystalline HfO₂ with an oxide layer of 50% Ce and 50% Nb", "family": "dipole layers between amorphous silica and largely crystalline hafnia", "design": {"dopant": "Nb", "codopant": "Ce", "share": 50}, "added_cations_1e14_per_cm2": {"Ce": 3.63, "Nb": 3.63}, "method": "Learned potentials made this structure. NEP89 quenched the two films, and PET-MAD relaxed them, and then, with every mass set to 25 u, melted the middle of the stack at 5000 K, held it at 3200 K for 4.5 ps, cooled it to 1400 K in 9 ps and then to 100 K, and relaxed it. r²SCAN at 500 eV (PAW, Γ point, dipole correction) then relaxed it for up to 12 steps, towards 0.12 eV/Å. Atoms tagged 0 stayed where the potentials put them, and those tagged 2 moved as one body. The undoped stacks' and crystalline oxides' values were calculated beforehand in the DFT code, with the same PAW files. A threshold shift is the vacuum step of a blank, which is the same stack with a layer of HfO₂, less this stack's.", "check_against_measurements": "This method missed its check: for six elements, differences between mean shifts were 0.32 V off, where 0.25 was allowed and predicting no change gives 0.44. That supports a large change's direction, and not its size. The other quantities are unchecked. No measured shift was compared for Ce. No measured shift was compared for Nb.", "limits": "There is no silicon channel, gate metal or fixed charge, and the layer was put at the interface by hand. The potentials have no explicit long-range electrostatics. PET-MAD's energies favour large dipoles more than r²SCAN's do, so it probably exaggerates differences between layers. The slab's free faces can set its gap. The melt's height is fixed by an assumed volume for each oxide, which the added thickness mostly repeats.", "note": "This is one small glass. Its step scatters from glass to glass by 0.6 to 1.2 V, depending on the layer, so only the mean of many is a prediction. A state's shares are as the DFT code divides it among the atoms, and another division would give other shares.", "zero_of_the_shifts": "The blank only adds HfO₂ to HfO₂, which should shift nothing, yet its vacuum step lies 0.26 ± 0.05 V from that of the stack with no layer, for an unknown cause. So the zero of these shifts is unsure by about that much, and those from the blank were mostly more negative than the measured ones.", "threshold_shift_of_all_cells_V": {"mean": -0.477, "standard_error": 0.052, "cells": 123, "mean_from_the_stack_with_no_layer": -0.204}, "r2SCAN": {"vacuum_step_hafnia_less_silica_eV": -1.909, "slab_gap_eV": 1.487, "highest_filled_state_shares": {"O": 0.72, "Si": 0.02, "Hf": 0.0, "Nb": 0.0, "Ce": 0.26}, "lowest_empty_state_shares": {"O": 0.04, "Si": 0.0, "Hf": 0.0, "Nb": 0.0, "Ce": 0.95}, "threshold_shift_V": 0.265, "largest_force_left_eV_per_angstrom": 0.35, "dopants": {"Ce": {"effective_coordination_number": 3.78, "oxygen_bond_angstrom": 2.094, "share_of_its_oxygens_on_Si": 0.29, "share_of_its_oxygens_on_Hf": 0.24}, "Nb": {"effective_coordination_number": 4.52, "oxygen_bond_angstrom": 1.919, "share_of_its_oxygens_on_Si": 0.11, "share_of_its_oxygens_on_Hf": 0.63}}, "Si_O_Si_bridges": 45, "oxygens_on_one_Si": 6, "O_O_bonds": 0}, "structure_from_the_learned_potentials": {"cell_angstrom": [10.5, 10.5, 30.0], "elements": "O Si Si O O Si Si O O Si O O Si O O O O O Si O O O O O O O O O Si O O Si O O O Si Si O O O Si O O O Si O O Si O O Si Si Si O Si O O O O Si O O Si Si Si O Si Si O O O O O O Hf O Hf Hf O O O O Hf Hf O Hf O O O O O O Hf Hf O O Hf Hf O O Hf O O Hf Hf O O O O Hf Hf O O Hf O O Hf O O O O O Hf O O Hf O Hf O Hf O O O O Hf O O O Hf O O O O Hf O O O O O O O Nb O Ce O O O O Ce O Nb Ce Ce Nb Nb O O O O O", "tags": "01110100000101101000111101010101000000001111011110100011100101011101100111221122212122111222121122112212222111121121112212121211122222121122112111111111111111111111111111", "positions_angstrom": [[0.079, 10.281, 7.821], [7.838, 3.212, 11.641], [7.089, 5.77, 10.629], [0.952, 3.784, 10.014], [1.404, 2.57, 7.617], [6.498, 3.33, 9.219], [5.028, 10.358, 7.185], [2.867, 2.865, 5.507], [10.083, 4.404, 7.841], [9.795, 4.608, 6.229], [2.537, 8.238, 8.589], [7.676, 2.652, 10.131], [1.362, 2.436, 5.996], [8.706, 8.34, 12.151], [4.6, 8.454, 10.759], [9.0, 10.304, 5.662], [7.613, 7.16, 10.103], [5.268, 10.115, 8.764], [1.043, 3.939, 8.417], [8.203, 4.44, 5.878], [8.874, 9.14, 9.435], [5.836, 5.98, 11.618], [1.955, 0.981, 11.169], [0.871, 9.239, 10.346], [4.459, 1.349, 6.882], [10.421, 0.296, 12.58], [0.972, 0.906, 5.605], [6.88, 9.694, 10.864], [0.024, 10.211, 6.184], [3.954, 4.288, 12.075], [4.045, 9.175, 6.652], [4.885, 2.986, 11.781], [6.815, 3.069, 7.661], [0.403, 8.743, 5.662], [2.076, 5.134, 8.022], [9.358, 0.05, 8.873], [3.682, 5.298, 8.244], [0.218, 3.483, 5.469], [10.279, 6.094, 5.78], [7.656, 1.917, 5.542], [4.244, 5.73, 11.392], [8.728, 7.904, 15.237], [8.203, 4.839, 11.459], [2.392, 1.717, 15.208], [0.621, 7.326, 6.402], [3.886, 5.572, 9.833], [6.4, 3.067, 12.41], [5.392, 9.766, 10.281], [4.608, 0.526, 10.858], [2.228, 7.192, 6.192], [9.394, 1.26, 13.399], [4.264, 2.882, 6.353], [7.805, 0.562, 6.407], [8.265, 0.832, 7.952], [0.549, 0.168, 11.059], [5.156, 2.953, 10.134], [6.64, 4.941, 9.33], [6.435, 10.212, 6.403], [4.238, 3.925, 7.61], [4.191, 8.329, 12.351], [4.31, 6.599, 7.491], [0.948, 6.714, 10.374], [3.308, 7.849, 7.201], [3.357, 0.615, 11.834], [1.093, 7.922, 9.312], [9.965, 0.914, 10.101], [7.058, 3.302, 6.09], [8.074, 8.583, 10.719], [3.44, 6.863, 12.259], [5.545, 3.432, 5.474], [0.199, 7.421, 7.987], [3.989, 1.887, 12.669], [1.743, 7.282, 20.713], [4.49, 3.721, 20.857], [4.198, 3.75, 23.005], [0.316, 3.753, 24.48], [5.948, 9.029, 20.519], [3.292, 7.235, 19.32], [5.614, 5.505, 22.523], [3.084, 5.5, 22.717], [2.758, 0.249, 24.528], [1.983, 8.897, 18.791], [6.862, 1.999, 24.106], [0.506, 5.604, 20.414], [8.335, 5.501, 22.718], [6.863, 8.999, 24.106], [8.191, 0.389, 16.942], [0.659, 4.919, 13.499], [2.842, 9.218, 15.147], [8.007, 7.249, 24.53], [5.567, 3.753, 24.478], [5.611, 2.003, 22.52], [3.187, 3.78, 19.068], [1.613, 8.998, 24.107], [10.13, 3.886, 17.266], [9.739, 3.786, 20.57], [1.612, 5.499, 24.108], [4.199, 7.25, 23.007], [1.788, 0.204, 20.527], [2.298, 3.933, 17.126], [1.612, 1.999, 24.106], [0.317, 0.253, 24.479], [4.407, 1.984, 18.966], [9.45, 3.75, 23.006], [9.449, 7.252, 23.006], [0.316, 7.255, 24.482], [0.362, 2.004, 22.522], [9.834, 1.774, 18.759], [9.749, 0.253, 20.833], [0.889, 5.419, 17.177], [5.976, 5.375, 20.4], [3.085, 8.999, 22.718], [10.018, 6.08, 18.617], [8.465, 3.566, 18.717], [8.008, 0.249, 24.528], [1.981, 5.67, 18.86], [8.428, 0.221, 19.084], [1.069, 7.253, 16.394], [2.757, 7.247, 24.53], [3.084, 2.002, 22.717], [7.03, 3.677, 20.635], [8.334, 9.001, 22.718], [8.268, 7.256, 18.823], [2.758, 3.749, 24.531], [9.571, 8.947, 18.921], [9.448, 0.251, 23.004], [7.05, 0.22, 20.674], [5.899, 2.034, 20.428], [7.511, 5.326, 18.9], [4.198, 0.251, 23.005], [5.566, 0.254, 24.478], [0.364, 5.505, 22.523], [8.335, 2.001, 22.716], [5.566, 7.253, 24.481], [0.502, 8.941, 20.379], [0.363, 9.003, 22.522], [1.976, 1.882, 18.777], [4.548, 9.06, 19.069], [6.863, 5.499, 24.107], [5.613, 9.003, 22.523], [4.522, 7.269, 20.913], [0.677, 10.286, 16.674], [8.008, 3.749, 24.53], [0.566, 2.007, 20.365], [4.455, 0.264, 20.843], [1.747, 3.77, 20.476], [7.796, 3.199, 16.7], [3.375, 0.023, 17.317], [3.813, 7.589, 17.255], [5.891, 1.637, 15.364], [7.01, 9.148, 18.656], [3.248, 0.35, 19.215], [7.256, 1.943, 18.884], [7.549, 8.685, 14.092], [9.687, 7.225, 20.88], [9.07, 2.563, 12.424], [5.784, 9.434, 15.827], [5.451, 8.402, 13.31], [4.068, 0.529, 15.135], [3.274, 9.706, 12.649], [7.734, 1.658, 15.751], [0.896, 2.036, 16.633], [0.44, 5.106, 11.694], [5.549, 8.422, 17.31], [1.9, 8.924, 16.69], [9.736, 1.907, 14.864], [8.01, 0.525, 13.841], [4.496, 5.453, 18.999], [6.821, 7.13, 17.233], [7.005, 7.268, 20.421]]}, "structure_after_r2SCAN": {"cell_angstrom": [10.5, 10.5, 30.0], "elements": "O Si Si O O Si Si O O Si O O Si O O O O O Si O O O O O O O O O Si O O Si O O O Si Si O O O Si O O O Si O O Si O O Si Si Si O Si O O O O Si O O Si Si Si O Si Si O O O O O O Hf O Hf Hf O O O O Hf Hf O Hf O O O O O O Hf Hf O O Hf Hf O O Hf O O Hf Hf O O O O Hf Hf O O Hf O O Hf O O O O O Hf O O Hf O Hf O Hf O O O O Hf O O O Hf O O O O Hf O O O O O O O Nb O Ce O O O O Ce O Nb Ce Ce Nb Nb O O O O O", "tags": "01110100000101101000111101010101000000001111011110100011100101011101100111221122212122111222121122112212222111121121112212121211122222121122112111111111111111111111111111", "positions_angstrom": [[0.079, 10.281, 7.821], [7.834, 2.984, 11.691], [7.215, 5.634, 10.656], [0.948, 3.739, 10.003], [1.404, 2.57, 7.617], [6.512, 3.209, 9.233], [5.028, 10.358, 7.185], [2.867, 2.865, 5.507], [10.083, 4.404, 7.841], [9.795, 4.608, 6.229], [2.537, 8.238, 8.589], [7.689, 2.511, 10.142], [1.362, 2.436, 5.996], [8.931, 8.269, 11.972], [4.335, 8.434, 10.677], [9.0, 10.304, 5.662], [8.073, 6.819, 10.045], [5.268, 10.115, 8.764], [1.043, 3.939, 8.417], [8.203, 4.44, 5.878], [8.786, 9.124, 9.292], [5.966, 6.202, 11.528], [2.093, 0.803, 10.834], [0.784, 9.124, 10.282], [4.459, 1.349, 6.882], [10.659, 0.199, 12.506], [0.972, 0.906, 5.605], [6.791, 9.136, 10.794], [0.024, 10.211, 6.184], [4.249, 4.329, 12.069], [4.045, 9.175, 6.652], [4.893, 2.9, 11.722], [6.815, 3.069, 7.661], [0.403, 8.743, 5.662], [2.076, 5.134, 8.022], [9.358, 0.05, 8.873], [3.682, 5.298, 8.244], [0.218, 3.483, 5.469], [10.279, 6.094, 5.78], [7.656, 1.917, 5.542], [4.371, 5.763, 11.365], [8.496, 7.013, 14.665], [8.169, 4.624, 11.577], [2.558, 0.749, 15.144], [0.621, 7.326, 6.402], [3.947, 5.552, 9.828], [6.382, 2.793, 12.399], [5.365, 9.603, 10.256], [4.831, 0.352, 11.098], [2.228, 7.192, 6.192], [9.506, 0.954, 13.346], [4.264, 2.882, 6.353], [7.805, 0.562, 6.407], [8.265, 0.832, 7.952], [0.643, 0.079, 10.946], [5.145, 2.792, 10.076], [6.63, 4.809, 9.428], [6.435, 10.212, 6.403], [4.238, 3.925, 7.61], [3.998, 8.334, 12.283], [4.31, 6.599, 7.491], [1.101, 6.635, 10.356], [3.308, 7.849, 7.201], [3.377, 0.574, 11.759], [1.124, 7.835, 9.298], [9.972, 0.855, 10.121], [7.058, 3.302, 6.09], [8.208, 8.357, 10.564], [3.484, 6.789, 12.286], [5.545, 3.432, 5.474], [0.199, 7.421, 7.987], [3.805, 1.945, 12.493], [1.908, 6.289, 20.618], [4.635, 2.708, 20.778], [4.343, 2.748, 22.932], [0.461, 2.751, 24.407], [6.115, 8.052, 20.447], [3.478, 6.24, 19.216], [5.758, 4.503, 22.449], [3.229, 4.498, 22.644], [2.903, -0.753, 24.455], [2.19, 7.929, 18.714], [7.006, 0.997, 24.033], [0.697, 4.599, 20.342], [8.48, 4.499, 22.645], [7.007, 7.997, 24.033], [8.412, -0.466, 16.828], [0.86, 4.471, 13.322], [2.992, 8.208, 14.996], [8.152, 6.247, 24.456], [5.712, 2.751, 24.404], [5.756, 1.001, 22.447], [3.381, 2.772, 18.994], [1.758, 7.996, 24.034], [10.343, 2.884, 17.278], [9.915, 2.782, 20.529], [1.757, 4.497, 24.035], [4.344, 6.248, 22.934], [1.956, -0.801, 20.456], [2.481, 2.921, 17.045], [1.757, 0.997, 24.033], [0.462, -0.749, 24.406], [4.6, 0.958, 18.87], [9.594, 2.748, 22.933], [9.594, 6.25, 22.933], [0.461, 6.253, 24.409], [0.507, 1.002, 22.449], [10.037, 0.772, 18.696], [9.908, -0.739, 20.762], [1.094, 4.423, 17.115], [6.157, 4.383, 20.352], [3.23, 7.997, 22.645], [10.233, 5.095, 18.557], [8.676, 2.594, 18.661], [8.153, -0.753, 24.455], [2.188, 4.656, 18.789], [8.608, -0.756, 19.007], [1.263, 6.27, 16.358], [2.902, 6.245, 24.457], [3.229, 1.0, 22.644], [7.172, 2.678, 20.637], [8.479, 7.999, 22.644], [8.485, 6.269, 18.849], [2.903, 2.747, 24.458], [9.781, 7.972, 18.849], [9.593, -0.751, 22.931], [7.213, -0.766, 20.607], [6.073, 1.039, 20.36], [7.744, 4.344, 18.947], [4.342, -0.751, 22.932], [5.711, -0.748, 24.405], [0.508, 4.503, 22.45], [8.479, 0.999, 22.643], [5.711, 6.251, 24.408], [0.688, 7.953, 20.305], [0.508, 8.001, 22.449], [2.168, 0.88, 18.72], [4.76, 8.068, 18.956], [7.008, 4.497, 24.034], [5.758, 8.001, 22.45], [4.668, 6.292, 20.833], [0.837, 9.264, 16.55], [8.153, 2.747, 24.457], [0.74, 1.012, 20.299], [4.598, -0.753, 20.763], [1.919, 2.775, 20.387], [7.894, 2.391, 16.712], [3.529, -0.979, 17.209], [4.044, 6.577, 17.168], [6.067, 0.669, 15.342], [7.227, 8.159, 18.594], [3.412, -0.662, 19.131], [7.461, 0.975, 18.849], [7.539, 8.247, 13.749], [9.838, 6.224, 20.797], [9.021, 2.292, 12.508], [5.987, 8.417, 15.786], [5.229, 8.631, 13.268], [4.266, -0.5, 15.043], [3.066, 9.692, 12.618], [7.89, 0.87, 15.728], [1.093, 1.053, 16.552], [0.381, 5.064, 11.664], [5.806, 7.372, 17.239], [2.091, 7.947, 16.58], [9.884, 1.347, 14.887], [8.178, 0.08, 13.724], [4.7, 4.452, 18.93], [7.105, 6.106, 17.22], [7.16, 6.293, 20.394]]}, "run_times": ["melt and quench of 2 cells with the learned potential PET-MAD, 64 runs (170 atoms): 2,594 to 6,460 s each on 4 vCPUs (AMD EPYC, Intel Xeon).", "r²SCAN relaxation, 128 runs (170 atoms): 470 to 13,228 s each on 16 vCPUs (AMD EPYC, Intel Xeon).", "HSE06 single point, 4 runs (170 atoms): 803 to 1,091 s each on 16 vCPUs (AMD EPYC)."]}